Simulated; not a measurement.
{"formula": "Ti3PdO", "space_group": "Pm-3m", "property": "relaxed structure and formation energy", "method": {"name": "r²SCAN", "program": "dft", "known_error": "On compounds other than oxides and halides in our tests, it missed measured formation enthalpies by 0.06 eV per atom and volumes by 1.6% on average. Its competing phases and elements may have used any of our builds. Put on one zero, their energies agreed within 0.13 meV per atom in nine of ten, but about one magnetic run in fifty ended in another state."}, "notes": ["A learned potential took the relaxation's first steps, and DFT finished it. No distortion of lower symmetry was looked for, except any that an order of spins or orbitals brings, so the crystal may be unstable against one.", "The hull is built from a list of measured and predicted phases of these elements, in the same method. Most of those were relaxed by a learned potential and then loosely by DFT, which in a few left the potential's cell as it was.", "In our tests the cohesive energies of 22 transition metals missed by 0.4 eV per atom on average, and a compound carries its elements' errors in proportion.", "The states at the Fermi level are averaged over about 0.1 eV."], "caution": "Some of these results are doubtful; see the notes after them.", "values": {"formation_energy_eV_per_atom": -1.392, "energy_above_hull_meV_per_atom": 37, "cohesive_energy_eV_per_atom": 5.59, "band_gap_eV": 0.0, "states_at_fermi_level_per_eV_per_atom": 0.76, "unenhanced_sommerfeld_coefficient_mJ_per_K2_per_mol_of_atoms": 1.79, "density_g_per_cm3": 6.49, "volume_Å3_per_atom": 13.61, "magnetic_order": "ferromagnetic", "kind_of_order_is_decided_in_this_method": true, "net_moment_μB_per_formula_unit": 1.0, "dimensions_of_bonding": 3, "is_polar": false, "nearest_neighbours_Å": {"Ti–O": 2.04, "Ti–Pd": 2.89}, "neighbours": {"Ti": "2 O at 2.04 Å (180° apart), 8 Ti at 2.89 Å and 4 Pd at 2.89 Å", "Pd": "12 Ti at 2.89 Å [cuboctahedron]", "O": "6 Ti at 2.04 Å [OTi₆ octahedron]"}, "lowest_mixture_of_other_formulas": [{"formula": "Ti4Pd2O", "space_group": "Fd-3m", "share_of_atoms": 0.7, "formation_energy_eV_per_atom": -1.19, "structure_is_by_analogy": true}, {"formula": "Ti2O", "space_group": "Pnnm", "share_of_atoms": 0.3, "formation_energy_eV_per_atom": -1.986, "structure_is_by_analogy": true}], "energy_above_that_mixture_meV_per_atom": 37}, "structure": {"cell": {"a": 4.082}, "sites": [["Ti", "3c", 0, 0.5, 0.5], ["Pd", "1a", 0, 0, 0], ["O", "1b", 0.5, 0.5, 0.5]], "relaxed_in": "r²SCAN", "before_relaxation": {"source": "a calculated one from the Alexandria database", "space_group": "Pm-3m", "cell": {"a": 4.107}, "sites": [["Ti", "3c", 0, 0.5, 0.5], ["Pd", "1a", 0, 0, 0], ["O", "1b", 0.5, 0.5, 0.5]]}}, "notes_on_the_results": {"notes": ["The formation energy is relative to ω-Ti (lower in r²SCAN than its usual form), fcc Pd (ferromagnetic in r²SCAN, unlike the real metal; the moments lower that metal by about 10 meV per Pd atom) and O₂ molecules.", "Another structure of this formula, one from the Materials Project in space group I4/mcm, lies 17 meV per atom below the crystal. That structure has a formation energy of −1.409 eV per atom and 13.6 Å³ per atom, and is listed with 10 atoms in its primitive cell. On its own mesh of k-points, that structure's gap is zero in r²SCAN (a full calculation may find another magnetic order, and a gap that differs by about 1 eV).", "DFT often gives a metal weak moments that the real one lacks, so this one's may not be real."]}, "run_times": {"relaxation_and_ground_state": ["The learned potential PET-MAD, first guess at the structure, which DFT may not use (5 atoms): 14 s on 4 vCPUs (AMD EPYC).", "r²SCAN single point, 12 runs: from 5 s (5 atoms, 500 k-points, light settings) to 42 s (10 atoms, 216 k-points, spin-polarised, light settings) on 4 vCPUs (Intel Xeon), summing to 3.7 min.", "r²SCAN relaxation (5 atoms, 9×9×9 k-mesh, spin-polarised, 5 steps): 15 s on 4 vCPUs (Intel Xeon).", "r²SCAN relaxation, 3 runs (20 atoms, spin-polarised): from 29 s (200 k-points, 6 steps) to 39 s (200 k-points, 4 steps) on 16 vCPUs (Intel Xeon), summing to 1.8 min.", "r²SCAN single point with band energies (5 atoms, 12×12×12 k-mesh, bands at 140 k-points, spin-polarised): 18 s on 4 vCPUs (Intel Xeon).", "Together these used 46 vCPU-minutes."]}}